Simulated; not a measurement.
{"formula": "CsTbGeS4", "space_group": "P2_1", "property": "band gap", "method": {"name": "HSE06, without phonons or spin–orbit coupling", "program": "our DFT code", "known_error": "In our tests on six semiconductors with 4f electrons in the core, HSE06's gap was narrower than the measured one, mostly an edge of absorption, by 0.35 eV on average and by up to 0.6."}, "notes": ["Real 4f levels can lie within the gap, and absorb light below it.", "Coordinates of k are in the reciprocal axes of the conventional cell.", "The remaining notes are on the crystal's structure and ground state.", "Tb is calculated as trivalent, with its 4f electrons held in the core, so their moment and levels are left out. Its PAW file is pslibrary's, regenerated with an added f projector that was set by agreement with VASP."], "values": {"band_gap_eV": 3.49, "gap_type": "indirect", "valence_top_at": "Γ", "conduction_bottom_at": "zone-boundary point k = (0.5, 0, 0)", "least_direct_gap_eV": 3.61, "least_direct_gap_at": "Γ"}, "structure": {"cell": {"a": 6.421, "b": 6.726, "c": 9.34, "beta": 109.39}, "sites": [["Cs", "2a", 0.2377, 0, 0.4387], ["Tb", "2a", 0.2703, 0.0224, 0.9537], ["Ge", "2a", 0.2888, 0.4872, 0.1668], ["S", "2a", 0.0671, 0.4224, 0.9345], ["S", "2a", 0.0908, 0.492, 0.317], ["S", "2a", 0.4598, 0.7481, 0.7943], ["S", "2a", 0.4954, 0.7574, 0.19]], "relaxed_in": "r²SCAN+rVV10", "starting_structure": "a calculated one from the Open Quantum Materials Database"}, "ground_state": {"method": "r²SCAN+rVV10", "program": "our DFT code", "energy_above_hull_meV_per_atom": 0, "band_gap_eV": 2.84, "magnetic_order_without_4f_moments": "none"}, "run_times": {"this_property": ["Our DFT code, HSE06 single point with band energies (14 atoms, 24 k-points, bands at 5 k-points): 3.0 min on 16 vCPUs (Intel Xeon)."]}}